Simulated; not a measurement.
{"formula": "C11H19NO", "space_group": "P-1", "property": "spin–orbit splittings at the band edges", "method": {"name": "r²SCAN with spin–orbit coupling", "program": "dft", "known_error": "In our tests on 11 semiconductors with no atom heavier than tellurium, r²SCAN's split-off energies were typically 5% under the measured ones (in Carrier and Wei, arXiv:cond-mat/0403409), while its gaps are usually too narrow, and its spin splittings have had only one test against measurement (Sakano et al., arXiv:1205.3005)."}, "notes": ["The bands, and so the gap, were made self-consistent with spin–orbit coupling, with no atom moved.", "The crystal has an inversion, which with time reversal keeps every level twofold, so no band's spins are split.", "Coordinates of k are in the reciprocal axes of the conventional cell.", "The remaining notes are on the crystal's structure and ground state.", "In a crystal of molecules, the gap in r²SCAN+rVV10 was typically 35 to 45% narrower than by G₀W₀ in our tests."], "values": {"r²SCAN_gap_without_the_coupling_eV": 3.22, "r²SCAN_gap_with_the_coupling_eV": 3.22, "valence_top_at": "zone-boundary point k = (0.5, −0.5, 0)", "conduction_bottom_at": "zone-boundary point k = (0.5, 0, −0.5)", "valence_spin_splitting_meV": 0, "valence_spin_splitting_coefficient_α_eV_Å": 0, "conduction_spin_splitting_meV": 0, "conduction_spin_splitting_coefficient_α_eV_Å": 0}, "structure": {"cell": {"a": 7.102, "b": 8.768, "c": 8.812, "alpha": 104.41, "beta": 91, "gamma": 99.17}, "sites": [["C", "2i", 0.0168, 0.0617, 0.3054], ["C", "2i", 0.0247, 0.7063, 0.4682], ["C", "2i", 0.0998, 0.2031, 0.4394], ["C", "2i", 0.191, 0.8187, 0.8518], ["C", "2i", 0.1878, 0.9397, 0.7535], ["C", "2i", 0.2215, 0.7502, 0.4901], ["C", "2i", 0.2241, 0.5792, 0.1277], ["C", "2i", 0.2723, 0.1063, 0.8537], ["C", "2i", 0.2923, 0.5315, 0.2718], ["C", "2i", 0.3086, 0.899, 0.6113], ["C", "2i", 0.4641, 0.4478, 0.2382], ["H", "2i", 0.0223, 0.954, 0.3467], ["H", "2i", 0.0411, 0.3969, 0.623], ["H", "2i", 0.1152, 0.0572, 0.2106], ["H", "2i", 0.1054, 0.8467, 0.9538], ["H", "2i", 0.1074, 0.6473, 0.1533], ["H", "2i", 0.1355, 0.6967, 0.7841], ["H", "2i", 0.1744, 0.4729, 0.0325], ["H", "2i", 0.1771, 0.4509, 0.307], ["H", "2i", 0.1903, 0.14, 0.9571], ["H", "2i", 0.2724, 0.1955, 0.7861], ["H", "2i", 0.337, 0.8213, 0.8945], ["H", "2i", 0.3242, 0.9976, 0.5538], ["H", "2i", 0.3416, 0.6526, 0.0872], ["H", "2i", 0.4198, 0.1096, 0.8943], ["H", "2i", 0.4256, 0.3399, 0.1429], ["H", "2i", 0.4529, 0.8879, 0.648], ["H", "2i", 0.4182, 0.4746, 0.7975], ["H", "2i", 0.487, 0.7074, 0.4361], ["H", "2i", 0.5127, 0.4138, 0.3412], ["O", "2i", 0.2772, 0.2322, 0.4655], ["N", "2i", 0.3448, 0.6714, 0.4041]], "relaxed_in": "r²SCAN+rVV10", "starting_structure": "a measured one from the Crystallography Open Database"}, "ground_state": {"method": "r²SCAN+rVV10", "program": "dft", "energy_above_hull_meV_per_atom": 83, "magnetic_order": "none"}, "notes_on_the_results": {"notes": ["Without the coupling, neither edge is a threefold level that lies clear of the other bands, so no split-off energy is given.", "The remaining notes are on the crystal's structure and ground state.", "Its volume ends 7% smaller than in the measured structure from which it began. The calculation leaves out thermal and zero-point expansion."]}, "run_times": {"this_property": ["r²SCAN single point, 2 runs (64 atoms): 7 s (24 k-points) and 21 s (90 k-points) on 16 vCPUs (Intel Xeon).", "r²SCAN single point with band energies, 3 runs (64 atoms, 24 k-points): from 10 s (bands at 45 k-points) to 22 s (bands at 85 k-points) on 16 vCPUs (AMD EPYC), summing to 43 s.", "r²SCAN+SOC single point with band energies (64 atoms, 24 k-points, with a search for the band edges over many further k-points): 26 s on 16 vCPUs (Intel Xeon).", "Together these used 26 vCPU-minutes."]}}